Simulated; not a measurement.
{"formula": "SnGeSe4", "space_group": "P-42c", "property": "lattice thermal conductivity", "of": {"temperature_K": 600}, "method": {"name": "the phonons' Boltzmann equation with three-phonon, four-phonon and isotope scattering, and wave-like tunnelling between branches, on forces from r²SCAN+rVV10", "program": "The DFT code, phono3py 4.13 and FourPhonon 1.3, with our own scripts for the force constants", "known_error": "In our test of r²SCAN near 300 K on 44 crystals that are bonded in three dimensions, it lay typically 13% above single crystals' measured values and 50% above polycrystals', and one in ten was off by a factor of 2."}, "notes": ["Sn and Ge are ordered here on sites with like surroundings, over which a real sample may mix them at random. The conductivity is the ordered model's. Scattering by disorder is left out, so the disordered alloy's may be several times lower, above all where it mixes unlike masses.", "The conductivity is a mean over directions, for the perfect lattice as it is at 0 K, whether or not that survives to this temperature.", "The force constants were fitted to the forces in 118 randomly displaced supercells, with Born charges found by perturbation theory with r²SCAN.", "The strongest bonds set the cubic forces' share, which says little of a loosely held atom.", "The carriers' medians are weighted by the heat that each mode carries, and that of the free path needn't be the product of the other two. These medians follow whichever modes still carry the heat, so more scattering can raise them.", "Branches are counted from the lowest at each wavevector.", "The phonons' mesh has 847 wavevectors, and a listed mode's share of the heat is that of all its equivalent wavevectors together. The modes nearest Γ also stand for the longer waves that the mesh misses, so their shares, and those of the lowest frequencies, depend on the mesh. The four-phonon rates are sampled at random, so the lifetime and share of a mode that is scattered mostly that way can be far off.", "Tunnelling between branches is in the conductivity, and is left out of the shares of the heat and of the medians.", "Wavevectors q are in the reciprocal axes of the conventional cell.", "The values leave out spin–orbit coupling."], "caution": "The crystal's structure or ground state is in some doubt; see the notes after the results.", "values": {"conductivity_W_per_m_K": 0.82, "conductivity_by_axis_W_per_m_K": {"a": 0.75, "b": 0.75, "c": 0.96}, "isotopically_pure_conductivity_W_per_m_K": 0.83, "conductivity_in_100_nm_grains_W_per_m_K": 0.72, "conductivity_by_axis_within_one_100_nm_grain_W_per_m_K": {"a": 0.67, "b": 0.67, "c": 0.82}, "frequency_below_which_heat_is_carried_in_100_nm_grains_cm-1": {"50%": 32, "90%": 86}, "percent_of_heat_by_the_lowest_three_branches_in_100_nm_grains": 68, "lattice_thermal_diffusivity_mm2_per_s": 0.57, "isochoric_heat_capacity_MJ_per_m3_K": 1.43, "heat_carriers": {"median_free_path_nm": 10, "median_speed_km_per_s": 1.5, "median_lifetime_ps": 5.8, "percent_of_heat_capacity_that_carries_half_the_heat": 1.4}, "frequency_below_which_heat_is_carried_cm-1": {"50%": 29, "90%": 81}, "percent_of_heat_by_frequency_cm-1": {"0 to 20": 30, "20 to 40": 40, "40 to 60": 13, "60 to 80": 7, "80 to 100": 3, "100 to 120": 2, "120 to 140": 1, "over 140": 4}, "percent_of_heat_by_branch": {"1": 27, "2": 20, "3": 25, "4": 5, "5": 2, "6": 1, "7 to 36": 19}, "modes_that_carry_the_most_heat": [{"branch": 3, "at": "q = (1/11, 0, 1/7)", "equivalent_wavevectors": 8, "frequency_cm-1": 24, "speed_km_per_s": 3.2, "lifetime_ps": 11, "percent_of_heat": 2.9}, {"branch": 3, "at": "q = (0, 0, 1/7)", "equivalent_wavevectors": 2, "frequency_cm-1": 13, "speed_km_per_s": 2.8, "lifetime_ps": 47, "percent_of_heat": 2.7}, {"branch": 3, "at": "q = (1/11, 0, 0)", "equivalent_wavevectors": 4, "frequency_cm-1": 15, "speed_km_per_s": 2.8, "lifetime_ps": 20, "percent_of_heat": 2.7}, {"branch": 1, "at": "q = (1/11, 1/11, 1/7)", "equivalent_wavevectors": 8, "frequency_cm-1": 9, "speed_km_per_s": 1.9, "lifetime_ps": 29, "percent_of_heat": 2.6}, {"branch": 1, "at": "q = (1/11, 0, 2/7)", "equivalent_wavevectors": 8, "frequency_cm-1": 15, "speed_km_per_s": 2.2, "lifetime_ps": 18, "percent_of_heat": 1.9}, {"branch": 1, "at": "q = (2/11, 1/11, 1/7)", "equivalent_wavevectors": 16, "frequency_cm-1": 18, "speed_km_per_s": 2.0, "lifetime_ps": 11, "percent_of_heat": 1.9}, {"branch": 2, "at": "q = (1/11, 0, 0)", "equivalent_wavevectors": 4, "frequency_cm-1": 11, "speed_km_per_s": 2.1, "lifetime_ps": 23, "percent_of_heat": 1.8}, {"branch": 2, "at": "q = (1/11, 0, 1/7)", "equivalent_wavevectors": 8, "frequency_cm-1": 13, "speed_km_per_s": 2.0, "lifetime_ps": 16, "percent_of_heat": 1.6}], "heat_capacity_weighted_anharmonic_linewidth_percent_of_frequency": 3.4, "that_linewidth_without_four_phonon_scattering_percent": 1.8, "cubic_forces_at_classical_thermal_displacements_percent_of_harmonic": 25, "four_phonon_percent_of_heat_carrying_phonons_scattering": 22, "tunnelling_percent_of_conductivity": 20}, "structure": {"cell": {"a": 5.866, "c": 9.937}, "sites": [["Sn", "2e", 0, 0, 0], ["Ge", "2b", 0.5, 0, 0.25], ["Se", "8n", 0.2611, 0.2757, 0.6258]], "relaxed_in": "r²SCAN+rVV10", "starting_structure": "a calculated one from the Alexandria database"}, "ground_state": {"method": "r²SCAN+rVV10", "program": "dft", "energy_above_hull_meV_per_atom": 39, "magnetic_order": "none"}, "notes_on_the_results": {"notes": ["The conductivity would be 31% higher without four-phonon scattering, and 1% higher in the relaxation-time approximation.", "Our own correction for the longest sound waves, which phono3py's mesh samples poorly, gives 7% of the conductivity.", "The grains' walls are taken to scatter every phonon. The conductivity in grains includes 0.16 W/(m K) of tunnelling, which was calculated again with the walls' scattering added to the modes' widths. The values by axis within one grain include tunnelling.", "Tunnelling isn't calculated again for the mean values without four-phonon scattering and with one isotope of each element, but is held at 0.16 W/(m K).", "By the fitted force constants, the lowest optical mode at Γ is 54 cm⁻¹, with 98% of its kinetic energy on Se; and the lowest mode of the waves that double the cell, at X, is 28 cm⁻¹, moving the atoms mostly perpendicular to c, with 66% of its kinetic energy on Se, 24% on Sn and 11% on Ge. Under 40 cm⁻¹ the fit can be off by tens of cm⁻¹, and can hide a weak instability. A mode can be low because its atoms are heavy, so these shares needn't show which atom is held most loosely.", "A separate calculation of its harmonic spectrum, by frozen waves, found no imaginary mode at its own wavevectors.", "The remaining notes are on the crystal's structure and ground state.", "At its size, the gap in r²SCAN+rVV10 is typically 20 to 40% too narrow, by our tests, and can be under half the real one."]}, "run_times": {"this_property": ["Drawing of randomly displaced supercells: 1 s on 4 vCPUs (Intel Xeon).", "r²SCAN+rVV10 single point, 122 runs: from 9 s (48 atoms, 4 k-points) to 38 s (60 atoms, 12 k-points) on 16 vCPUs, summing to 40 min.", "r²SCAN DFPT permittivity and Born charges with their ground state (12 atoms, 64 k-points, 512-point k-mesh for the density and further k-points of its own for the field's response): 2.2 min on 16 vCPUs (AMD EPYC).", "phono3py and FourPhonon, phonon Boltzmann transport with three-phonon scattering and randomly sampled four-phonon processes, after a fit of force constants to given forces (12 atoms, 847 three-phonon q-points): 3.9 min on 16 vCPUs (AMD EPYC).", "Together these used 12 vCPU-hours."]}}